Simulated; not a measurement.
{"material": "amorphous Ga₂₃Se₇₀Te₇", "nominal_atomic_percent": {"Ga": 23.0, "Se": 70.0, "Te": 7.0}, "how_its_cells_were_made": "A learned potential (a NEP) cooled 6 melts of about 100 atoms (starting temperature 1200 K) at 0.7 K/ps, under 0.3 GPa, and another, PET-MAD, annealed them. VASP, in r²SCAN+rVV10 without spin, then relaxed each glass's atoms and volume at 0 K. The melts were cooled under a load, which was chosen to bring six trial glasses near their measured densities. So fast a quench leaves more disorder than a real glass has, and the composition may really crystallise or unmix.", "cell": "Number 2 of 6. One cell's values scatter about the glass's.", "atoms_in_the_cell": {"Ga": 24, "Se": 72, "Te": 7}, "structure": {"method": "A learned potential's quench, last relaxed in r²SCAN+rVV10 by our DFT code.", "cubic_cell_side_angstrom": 14.296, "positions_angstrom": {"Ga": [[6.79, 10.82, 5.56], [2.74, 10.82, 5.86], [1.71, 11.63, 2.46], [6.61, 9.81, 11.95], [10.33, 10.98, 5.41], [11.86, 7.49, 4.39], [10.15, 11.15, 12.18], [5.24, 11.53, 2.67], [7.7, 11.69, 0.48], [8.12, 3.88, 7.07], [12.33, 3.65, 3.85], [7.17, 13.24, 11.22], [1.32, 5.11, 2.44], [2.9, 2.72, 14.22], [8.7, 9.08, 2.77], [3.21, 6.32, 14.0], [5.58, 5.29, 5.8], [12.0, 6.19, 1.44], [1.35, 10.6, 8.63], [8.4, 10.83, 8.71], [11.9, 8.99, 8.08], [4.91, 4.71, 2.21], [13.89, 10.61, 5.32], [3.01, 4.79, 8.17]], "Se": [[2.03, 12.17, 10.28], [1.9, 7.16, 1.52], [11.66, 6.07, 13.38], [12.27, 1.5, 10.56], [12.93, 8.13, 2.4], [11.56, 14.13, 1.69], [3.57, 8.23, 10.63], [8.67, 7.13, 1.41], [4.64, 12.14, 5.07], [9.07, 1.68, 14.0], [10.42, 7.14, 8.53], [13.92, 11.45, 1.28], [2.07, 1.47, 8.32], [4.92, 6.14, 7.89], [13.36, 8.47, 6.25], [6.54, 3.14, 2.93], [8.66, 3.93, 0.25], [3.88, 2.77, 9.13], [10.84, 9.82, 14.06], [10.1, 2.76, 3.48], [1.32, 0.91, 13.98], [11.9, 12.14, 10.81], [12.68, 0.76, 8.31], [9.76, 8.64, 4.95], [6.41, 9.48, 3.53], [10.53, 1.01, 7.5], [0.32, 0.93, 2.92], [7.82, 13.12, 8.92], [7.89, 5.62, 5.52], [10.78, 11.08, 7.86], [12.91, 13.16, 12.66], [13.88, 8.99, 9.58], [12.46, 5.37, 5.42], [5.1, 1.71, 13.8], [1.5, 9.79, 4.03], [4.24, 6.36, 4.04], [11.38, 1.63, 0.26], [8.84, 13.0, 13.01], [14.17, 2.73, 11.07], [8.5, 12.43, 5.1], [10.04, 5.77, 2.8], [0.74, 12.11, 6.82], [13.17, 9.33, 11.87], [1.99, 13.79, 3.66], [7.14, 1.74, 6.55], [6.78, 9.55, 14.29], [3.39, 14.24, 7.14], [5.81, 7.75, 11.01], [13.8, 5.33, 8.34], [10.46, 3.39, 7.62], [2.61, 8.35, 12.76], [13.5, 4.14, 1.79], [5.33, 11.86, 11.8], [6.9, 9.5, 7.49], [13.29, 1.43, 4.76], [7.4, 4.81, 9.27], [9.84, 10.98, 1.61], [6.63, 13.26, 1.87], [1.98, 3.84, 6.14], [2.91, 3.28, 2.31], [1.95, 5.83, 4.85], [12.21, 11.8, 4.19], [7.0, 1.36, 10.62], [5.46, 5.93, 0.29], [3.52, 11.03, 1.11], [2.29, 4.48, 12.77], [10.87, 0.56, 3.89], [2.94, 9.2, 7.57], [1.4, 5.95, 9.57], [8.82, 9.65, 10.82], [7.98, 4.8, 12.48], [1.45, 1.08, 11.64]], "Te": [[9.47, 3.79, 10.39], [13.98, 7.12, 12.9], [4.28, 12.75, 9.18], [0.66, 11.79, 13.33], [5.28, 2.62, 5.11], [5.6, 3.1, 11.79], [11.97, 5.87, 10.05]]}}, "density": {"method": "The volume that VASP's r²SCAN+rVV10 gave after the learned potential's quench.", "known_error": "It was about 4% under the measured density in 32 chalcogenide glasses and films.", "g_per_cm3": 4.69}, "thermal_conductivity": {"method": "Calculated by the harmonic theory of Allen and Feldman, in r²SCAN+rVV10 without spin, by our plane-wave PAW DFT code. That relaxed the cell's atoms again at its volume, to 0.003 eV/Å, and found its force constants by perturbation theory, at 420 eV and Γ. They were interpolated to 4×4×4 wavevectors. The long-ranged forces of the Born charges are left out in this cell, where the filled and empty levels at that k-point, which may be a defect's, lie within 0.5 eV, and the levels there are smeared by 0.05 eV. A mode's diffusivity sums its couplings to the others by the heat flux, and we gave that sum's delta function a Gaussian's standard deviation of 0.36 meV, which is four spacings of the lower half of the modes. The modes have Bose–Einstein statistics, and the structure is frozen at every temperature. Anharmonicity, the long free paths of sound waves, any electrons' heat and a film's interfaces are left out.", "known_error": "It usually reads low, and it failed its check on changes. For about 35 chalcogenide glasses and films at room temperature, it gave a median of about 0.75 of the measured value, and 0.6 to 1.15 for eight in ten. Most bulk selenides read about 0.7, as did Ge₂Sb₂Te₅, the best-measured film, while one laboratory's films and two Te-rich glasses mostly read high. It followed the changes among bulk Ge–Ga–Se glasses, but among like tellurides it did worse than assuming none. Other temperatures are unchecked, and many such glasses soften or crystallise below 600 K.", "at_300_k_w_per_m_k": 0.163, "along_x_y_and_z_at_300_k_w_per_m_k": [0.174, 0.122, 0.194], "by_temperature_w_per_m_k": {"100 K": 0.148, "150 K": 0.156, "200 K": 0.16, "250 K": 0.162, "300 K": 0.163, "400 K": 0.164, "500 K": 0.165, "600 K": 0.165}}, "run_times": ["r²SCAN+rVV10 relaxation, perturbation theory and Allen–Feldman sums in our DFT code (103 atoms): 2,791 s on 16 vCPUs (AMD EPYC)."]}